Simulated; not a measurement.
{"formula": "Rb7K5O6", "space_group": "Amm2", "property": "effective masses", "method": {"name": "r²SCAN+rVV10 without spin–orbit coupling or phonons, as the bare bands' conductivity masses, averaged over each edge's carriers at 300 K", "program": "The DFT code and BoltzTraP2 26.3.1"}, "notes": ["A carrier's mass is the harmonic mean over directions.", "The distance to the next band is the least at one k-point, among the states within 0.1 eV of the edge.", "Coordinates of k are in the reciprocal axes of the conventional cell."], "caution": "Some of these results are doubtful; see the notes after them.", "structure": {"cell": {"a": 12.938, "b": 8.853, "c": 8.369}, "sites": [["Rb", "2a", 0, 0, 0], ["Rb", "4e", 0.5, 0.1905, 0.2594], ["Rb", "8f", 0.1693, 0.1903, 0.3606], ["K", "2a", 0, 0, 0.6246], ["K", "4c", 0.344, 0, 0.6245], ["K", "4c", 0.3271, 0, 0.9999], ["O", "2a", 0, 0, 0.3155], ["O", "2b", 0.5, 0, 0.842], ["O", "4c", 0.1724, 0, 0.7851], ["O", "4c", 0.3346, 0, 0.3126]], "relaxed_in": "r²SCAN+rVV10", "starting_structure": "a calculated one from the Alexandria database"}, "values": {"electron_mass_mₑ": 0.41, "electron_masses_by_direction_mₑ": {"along b": 0.38, "along c": 0.43, "along a": 0.45}, "electron_density_of_states_mass_mₑ": 0.4, "effective_density_of_conduction_states_at_300_K_per_cm3": 6.4e+18, "conduction_bottom_at": "Γ", "distance_to_the_next_conduction_band_eV": 0.83, "hole_mass_mₑ": 6.9, "hole_masses_by_direction_mₑ": {"along c": 5.4, "along b": 5.5, "along a": 15}, "hole_density_of_states_mass_mₑ": 15, "effective_density_of_valence_states_at_300_K_per_cm3": 1.4e+21, "valence_top_at": "zone-boundary point k = (0.5, 0.5, 0.5)", "distance_to_the_next_valence_band_eV": 0.0}, "ground_state": {"method": "r²SCAN+rVV10", "program": "dft", "energy_above_hull_meV_per_atom": 87, "magnetic_order": "none"}, "notes_on_the_results": {"notes": ["The gap of these bands, 0.88 eV, is well under HSE06's with spin–orbit coupling, 1.81, so their edges may be other states than the real ones, or have other shapes.", "The remaining notes are on the crystal's structure and ground state.", "At its size, the gap in r²SCAN+rVV10 is typically 20 to 40% too narrow, by our tests, and can be under half the real one."], "on_the_method": {"known_error": "We have no test on bands as narrow as its holes', whose masses depend strongly on the functional, and whose real carriers often hop as small polarons."}}, "run_times": {"this_property": ["r²SCAN+rVV10 single point with band energies, 5 runs (18 atoms, 48 k-points): from 21 s (bands at 32 k-points) to 1.7 min (bands at 320 k-points) on 16 vCPUs, summing to 3.9 min.", "r²SCAN+rVV10 single point with band energies (18 atoms, 48 k-points, bands at 4 k-points): 38 s on 4 vCPUs (Intel Xeon).", "BoltzTraP2, band interpolation and Boltzmann transport (18 atoms, 17 bands, 439 irreducible k-points): 14 s on 4 vCPUs (AMD EPYC).", "Together these used 66 vCPU-minutes."]}}